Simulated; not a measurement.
{"formula": "YZr5O12", "space_group": "P1", "property": "surface energy and band edges", "of": {"face": "(0 0 1)", "terminations": ["O, with Zr at 0.49 Å beneath it as cut", "O, with Zr at 0.60 Å, O at 1.16 Å and O at 1.54 Å beneath it as cut"]}, "method": {"name": "r²SCAN on a slab", "program": "dft"}, "notes": ["The cut breaks 19.6 Zr–O (2.06 to 2.37 Å) and 3.3 Y–O (2.44 Å) bonds per nm², for the two new faces together.", "The slab's two sides differ, so its energy and stress are their means, and any pair of numbers is in the order of the terminations.", "The slab is bare and stoichiometric. A learned potential (PET-OMat) chose its cut.", "The remaining notes are on the crystal's structure and ground state.", "Where the moments lie on non-metals, the gap in r²SCAN can be far narrower than a hybrid functional's.", "r²SCAN can choose the wrong magnetic order, or give one to a crystal that really has none."], "caution": "Some of these results are doubtful; see the notes after them.", "structure": {"cell": {"a": 5.208, "b": 6.372, "c": 7.371, "alpha": 107.68, "beta": 90.59, "gamma": 113.01}, "sites": [["Y", "1a", 0, 0, 0], ["Zr", "1a", 0.0631, 0.0391, 0.5143], ["Zr", "1a", 0.346, 0.7063, 0.1787], ["Zr", "1a", 0.3553, 0.6761, 0.6393], ["Zr", "1a", 0.6889, 0.318, 0.839], ["Zr", "1a", 0.6961, 0.3375, 0.3588], ["O", "1a", 0.0029, 0.6427, 0.9738], ["O", "1a", 0.0753, 0.6946, 0.4027], ["O", "1a", 0.2668, 0.974, 0.7522], ["O", "1a", 0.2939, 0.0556, 0.2571], ["O", "1a", 0.3798, 0.399, 0.0015], ["O", "1a", 0.453, 0.3384, 0.6125], ["O", "1a", 0.5006, 0.5799, 0.3836], ["O", "1a", 0.532, 0.7352, 0.9198], ["O", "1a", 0.7491, 0.9858, 0.3006], ["O", "1a", 0.7742, 0.0038, 0.7105], ["O", "1a", 0.804, 0.2677, 0.0912], ["O", "1a", 0.9709, 0.3797, 0.5941]], "relaxed_in": "r²SCAN", "starting_structure": "a calculated one from the Alexandria database", "slab": {"atoms": 216, "thickness_A": 20.8, "surface_cell": {"a": 6.37, "b": 19.26, "gamma": 95.3}}}, "values": {"mean_surface_energy_J_per_m2": null, "ionisation_energy_eV": null, "electron_affinity_eV": null}, "ground_state": {"method": "r²SCAN", "program": "dft", "energy_above_hull_meV_per_atom": 87, "magnetic_order": "ferromagnetic"}, "notes_on_the_results": {"notes": ["As cut, the slab has an electric field inside, from a polar cut or from charge that passes between its sides, and it wasn't relaxed. Another termination of this face needn't have one. Such a field tilts a slab's levels, and makes its energy depend on its thickness. So its figures are unreliable, and none is given as a value.", "The remaining notes are on the crystal's structure and ground state.", "The crystal's relaxation began in space group C2 with 18 atoms in the primitive cell, and didn't keep that symmetry."], "on_the_method": {"known_error": "None applies, since it gives no value."}}, "run_times": {"this_property": ["The learned potential PET-OMat, first guess at the structure, which DFT may not use (72 atoms): 15 s on 4 vCPUs (Intel Xeon).", "The learned potential PET-OMat, screening and relaxations of candidate slabs, 9 runs: from 8 s (at most 96 atoms) to 5.4 min (at most 200 atoms, 1 face) on 16 vCPUs, summing to 24 min.", "r²SCAN single point, 17 runs (spin-polarised): from 1.8 min (144 atoms, 6 k-points, cell with vacuum) to 17 min (216 atoms, 10 k-points, cell with vacuum) on 16 vCPUs, summing to 2.1 h.", "r²SCAN single point, 10 runs (spin-polarised): from 7.3 min (72 atoms, 336 k-points) to 27 min (216 atoms, 27 k-points, cell with vacuum) on 32 vCPUs (Intel Xeon), summing to 2.5 h.", "r²SCAN relaxation in a fixed cell (144 atoms, 6 k-points, spin-polarised, cell with vacuum, 10 steps): 11 min on 16 vCPUs (Intel Xeon).", "r²SCAN relaxation in a fixed cell, 2 runs (15 k-points, spin-polarised, cell with vacuum): 15 min (144 atoms, 6 steps) and 50 min (216 atoms, 12 steps) on 32 vCPUs (Intel Xeon).", "HSE06 single point with band energies (18 atoms, 48 k-points, bands at 3 k-points, spin-polarised): 1.8 min on 16 vCPUs (Intel Xeon).", "r²SCAN single point with band energies, 2 runs (18 atoms, bands at 1 k-point, spin-polarised): 11 s (48 k-points) and 22 s (112 k-points) on 16 vCPUs (Intel Xeon).", "HSE06 single point (144 atoms, 6 k-points, spin-polarised, cell with vacuum): 21 min on 32 vCPUs (Intel Xeon).", "Together these used 169 vCPU-hours.", "These runs were for 7 cuts of its faces together."]}}